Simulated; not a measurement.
{"formula": "LaI3", "space_group": "Cmcm", "property": "band gap under pressure", "method": {"name": "r²SCAN+rVV10, from cells of slightly less and more volume with the shape and atoms relaxed, at 0 K", "program": "dft", "known_error": "In our tests of r²SCAN on nine mostly stiff crystals without moments, the gap's dE/d ln V was on average 1.0 eV from the measured one and its dE/dP 7 meV per GPa, though a soft crystal's error per GPa can be many times that."}, "notes": ["Its molecules, chains or layers are only weakly bound to one another, so the modulus, and any slope per GPa, is rough.", "The slopes leave out spin–orbit coupling, which can change them.", "The remaining notes are on the crystal's structure and ground state.", "The gap of a halide in r²SCAN+rVV10 is typically 25 to 35% too narrow, by our tests.", "With spin–orbit coupling a gap in r²SCAN+rVV10 is usually too narrow, so it needn't be nearer the real one than the gap without."], "values": {"gap_slope_with_pressure_meV_per_GPa": -171, "gap_slope_with_log_volume_eV": 3.11, "least_direct_gap_slope_with_log_volume_eV": 1.79, "hydrostatic_bulk_modulus_GPa": 18.2}, "structure": {"cell": {"a": 4.43, "b": 14.004, "c": 10.072}, "sites": [["La", "4c", 0, 0.243, 0.25], ["I", "4c", 0, 0.5789, 0.25], ["I", "8f", 0, 0.144, 0.5645]], "relaxed_in": "r²SCAN+rVV10", "starting_structure": "a calculated one from the Materials Project"}, "ground_state": {"method": "r²SCAN+rVV10", "program": "dft", "energy_above_hull_meV_per_atom": 0, "band_gap_eV": 2.16, "band_gap_with_spin_orbit_eV": 1.94, "magnetic_order": "none"}, "notes_on_the_results": {"notes": ["With 2% less and more volume (steps of 0.02 in ln V), and the shape and atoms relaxed, the pressure changes by +0.40 and −0.33 GPa, which is a bulk modulus of 18.2 GPa. Each 1% of volume changes a by 0.11%, b by 0.68% and c by 0.21%.", "The r²SCAN+rVV10 gap changes by −63 meV when squeezed and by +61 meV when stretched, so dE/d ln V is 3.11 eV and dE/dP is −171.1 meV per GPa.", "The least direct gap changes by −36 meV when squeezed and by +36 meV when stretched, so its dE/d ln V is 1.79 eV and its dE/dP is −98.6 meV per GPa."]}, "run_times": {"this_property": ["r²SCAN+rVV10 relaxation in a fixed cell, 6 runs (8 atoms, 144 k-points): from 7 s (1 step) to 16 s (4 steps) on 16 vCPUs (AMD EPYC), summing to 69 s.", "r²SCAN+rVV10 single point with band energies (8 atoms, 45 k-points, bands at 55 k-points): 16 s on 4 vCPUs (AMD EPYC).", "r²SCAN+rVV10 single point with band energies, 2 runs (8 atoms, 45 k-points, bands at 55 k-points): 8 s each on 16 vCPUs (AMD EPYC).", "Together these used 24 vCPU-minutes."]}}